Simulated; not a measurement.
{"formula": "SrZrSi2O7", "space_group": "P2_1/c", "property": "spin–orbit splittings at the band edges", "method": {"name": "r²SCAN with spin–orbit coupling", "program": "dft", "known_error": "In our tests on 11 semiconductors with no atom heavier than tellurium, r²SCAN's split-off energies were typically 5% under the measured ones (in Carrier and Wei, arXiv:cond-mat/0403409), while its gaps are usually too narrow, and its spin splittings have had only one test against measurement (Sakano et al., arXiv:1205.3005)."}, "notes": ["The bands, and so the gap, were made self-consistent with spin–orbit coupling, with no atom moved.", "The crystal has an inversion, which with time reversal keeps every level twofold, so no band's spins are split.", "Coordinates of k are in the reciprocal axes of the conventional cell.", "The remaining notes are on the crystal's structure and ground state.", "The gap in r²SCAN is typically 20 to 30% too narrow, by our tests."], "values": {"r²SCAN_gap_without_the_coupling_eV": 5.53, "r²SCAN_gap_with_the_coupling_eV": 5.52, "valence_top_at": "Γ", "conduction_bottom_at": "zone-boundary point k = (0.5, 0, 0)", "valence_spin_splitting_meV": 0, "valence_spin_splitting_coefficient_α_eV_Å": 0, "conduction_spin_splitting_meV": 0, "conduction_spin_splitting_coefficient_α_eV_Å": 0}, "structure": {"cell": {"a": 7.782, "b": 8.085, "c": 10.087, "beta": 111.87}, "sites": [["Sr", "4e", 0.2168, 0.0181, 0.2052], ["Zr", "4e", 0.2437, 0.0112, 0.7543], ["Si", "4e", 0.1754, 0.7139, 0.9599], ["Si", "4e", 0.4353, 0.2477, 0.5421], ["O", "4e", 0.0251, 0.5921, 0.8498], ["O", "4e", 0.1317, 0.5944, 0.406], ["O", "4e", 0.196, 0.7053, 0.1251], ["O", "4e", 0.3103, 0.2301, 0.8752], ["O", "4e", 0.3285, 0.1345, 0.6176], ["O", "4e", 0.3678, 0.6553, 0.9384], ["O", "4e", 0.4884, 0.079, 0.1296]], "relaxed_in": "r²SCAN", "starting_structure": "a measured one from the Crystallography Open Database"}, "ground_state": {"method": "r²SCAN", "program": "dft", "energy_above_hull_meV_per_atom": 9, "magnetic_order": "none"}, "notes_on_the_results": {"notes": ["Without the coupling, neither edge is a threefold level that lies clear of the other bands, so no split-off energy is given."]}, "run_times": {"this_property": ["r²SCAN+SOC single point with band energies (44 atoms, 3×3×3 k-mesh, with a search for the band edges over many further k-points): 51 s on 16 vCPUs (AMD EPYC)."]}}